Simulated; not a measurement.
{"formula": "Mo2FeNi6", "space_group": "C2/m", "property": "magnetic ground state among collinear orders", "method": {"name": "r²SCAN", "program": "dft", "known_error": "On metals of V to Ni other than oxides and halides in our tests, it told rightly whether a magnet has a net moment or is an antiferromagnet in 82 of 96, made strong magnets' net moments 14% too large on average, and gave moments to 13 of 22 that have no magnetic order. Its competing phases and elements may have used any of our builds. Put on one zero, their energies agreed within 0.13 meV per atom in nine of ten, but about one magnetic run in fifty ended in another state."}, "notes": ["The moments are spins alone, and a site's is that within a sphere whose radius is about 0.4 of its atom's shortest bond.", "A label such as Ni1 counts that element's sites, in the structure's order.", "r²SCAN puts the magnetic metals Cr, Fe and Co too low in energy beside many of their compounds, so one that has been made can seem unstable, most of all where that element is among its competing phases.", "Plain r²SCAN's moments in the antiferromagnetic metals that we tested were about right where the measured ones are large, but 1 to 2 μB too high where those are about 2 μB or less. Plain r²SCAN also gives moments, small or large, to many metals that have no magnetic order."], "caution": "Some of these results are doubtful; see the notes after them.", "structure": {"cell": {"a": 10.81, "b": 3.599, "c": 5.68, "beta": 108.52}, "sites": [["Mo", "4i", 0.4395, 0, 0.6702], ["Fe", "2a", 0, 0, 0], ["Ni", "4i", 0.1119, 0, 0.6695], ["Ni", "4i", 0.2236, 0, 0.3304], ["Ni", "4i", 0.3322, 0, 0.0021]], "relaxed_in": "r²SCAN", "starting_structure": "a calculated one from the Alexandria database"}, "values": {"magnetic_order": "antiferromagnetic", "kind_of_order_is_decided_in_this_method": true, "net_moment_μB_per_formula_unit": 0.0, "site_moments_μB": {"Mo": [0.2, -0.2], "Fe": [2.47, -2.47], "Ni1": [0.14, -0.14], "Ni2": [0.11, -0.11], "Ni3": [0.1, -0.1]}, "list_of_orders": [{"order": "the ground state's order (spins opposed in none of the Fe–Fe pairs at 3.58 Å, none at 5.69 Å and all at 5.71 Å)", "energy_meV_per_magnetic_atom": -18.0}, {"order": "spins opposed in none of the Fe–Fe pairs at 3.58 Å, all at 5.69 Å and none at 5.71 Å", "energy_meV_per_magnetic_atom": -7.8}, {"order": "parallel spins", "energy_meV_per_magnetic_atom": 0}, {"order": "spins opposed in none of the Fe–Fe pairs at 3.58 Å, all at 5.69 Å and all at 5.71 Å", "energy_meV_per_magnetic_atom": 7.2}, {"order": "spins opposed in all of the Fe–Fe pairs at 3.58 Å, half at 5.69 Å and none at 5.71 Å", "energy_meV_per_magnetic_atom": 26}]}, "ground_state": {"method": "r²SCAN", "program": "dft", "energy_above_hull_meV_per_atom": 143}, "notes_on_the_results": {"notes": ["By their coarse meshes of k-points, the list's energies can be several meV off.", "Spins are parallel out to 3.60 Å, and opposed in all of the Fe–Fe pairs at 5.68 Å and in none at 5.70 Å. The spins form alternating (001) layers, 5.4 Å apart.", "This is the lowest state found from eight collinear starts. The list's distances and energies, per Fe, are from rougher runs with fewer k-points, on the structure relaxed from parallel spins. With the two compared states relaxed and with the full k-points, this state lies 20 meV per Fe below parallel spins. The list leaves out further states, from +8.3 up."]}}